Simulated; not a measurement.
{"formula": "Ba2ZnIn3Ga4", "space_group": "P-4m2", "property": "optical response and colour of a metal", "method": {"name": "r²SCAN", "program": "dft", "known_error": "In our tests on 21 metals, its reflectance near 633 nm missed the measured one by 4 percentage points in the median, but by 19 to 28 in copper, TiN and AuAl₂, and in an earlier test by 38 in VN."}, "notes": ["The spectrum is that of independent particles, without local fields or spin–orbit coupling. The free electrons' damping isn't calculated, but taken as 0.1 eV. The transitions between bands are smeared by 0.1 eV, and their lifetimes, which would smooth peaks and dips, are left out.", "A reflectance is a flat surface's at normal incidence, and the colour is that of its mirror reflection in daylight. They and ε are means over polarisations. The film is free-standing and has that mean ε, and the sunlight is AM1.5G. The sphere is far smaller than the wavelength, and a value for a range is a mean over photon energy.", "The lowest plasmon is taken as the first energy at which ε₁ rises through zero with an ε₂ under 2, or under 5 if that zero is sharp. The strongest peak of energy loss can lie far higher. Over 8 eV ε₁ often grazes zero, so the plasmon can be many eV wide, and another zero could have counted. Its energy hasn't been tested against measurement."], "structure": {"cell": {"a": 4.71, "c": 11.353}, "sites": [["Ba", "2g", 0, 0.5, 0.2473], ["Zn", "1a", 0, 0, 0], ["In", "1b", 0.5, 0.5, 0], ["In", "2g", 0, 0.5, 0.6322], ["Ga", "1c", 0.5, 0.5, 0.5], ["Ga", "1d", 0, 0, 0.5], ["Ga", "2g", 0, 0.5, 0.8737]], "relaxed_in": "r²SCAN", "starting_structure": "a calculated one from the Alexandria database"}, "values": {"unscreened_plasma_energy_of_free_electrons_eV": 4.09, "least_unscreened_plasma_energy_over_polarisations_eV": 2.97, "polarisation_of_plasmon_and_onset": "across c", "lowest_plasmon_eV": 11.23, "interband_onset_eV": null, "reflectance_percent": {"450 nm": 60, "550 nm": 59, "633 nm": 59, "650 nm": 58}, "permittivity_at_633_nm": {"ε1": -1.1, "ε2": 26}, "interband_ε2": {"0.5 eV": 56, "0.75 eV": 31, "1 eV": 21, "1.25 eV": 20, "1.5 eV": 24, "2 eV": 25, "3 eV": 16, "5 eV": 4.7}, "plasmonic_quality_−ε1/ε2_at_633_nm": 0.04, "colour_CIELAB": {"L*": 81, "a*": 1, "b*": -1, "C*": 1}, "sunlight_absorbed_by_an_opaque_piece_percent": 39, "daylight_through_a_10_nm_film_percent": 18, "width_of_hyperbolic_range_eV": 0.0, "absorption_of_a_small_sphere_in_water_um2_per_um3": {"400 to 700 nm": 12, "700 to 1350 nm": 5.5}, "mean_interband_ε2_from_800_to_2500_nm": 27}, "ground_state": {"method": "r²SCAN", "program": "dft", "energy_above_hull_meV_per_atom": 41, "magnetic_order": "none"}, "notes_on_the_results": {"notes": ["The free electrons' plasma energy is 4.09 eV (4.5 across c and 3.0 along c). The plasmon is given for light polarised across c, where the crystal conducts best. That polarisation's ε₁ first rises through zero at 1.38 eV, but with an ε₂ of 18 that is too damped to count as a plasmon. The lowest zero that is sharp, or has little loss, is the plasmon at 11.23 eV.", "Up to 8 eV, the mean ε₂ of the transitions between bands has a local peak of 27 at 1.9 eV. For light polarised across c, the ε₂ of the transitions between bands is already over 1 at 0.3 eV, the lowest energy that is looked at, so no onset is given. A clear window, in which it stays under 1 just above the plasmon, is looked for only where the plasmon lies under 5 eV.", "At 633 nm, by axis, ε is −1.9 + 27i across c and 0.55 + 26i along c. Depending on the polarisation, it reflects 60% across c and 57% along c, a contrast of 2 points by the unrounded values.", "The absorption of a small sphere of it in water has no strong, clear peak between 0.5 and 5 eV, but rises to 105 μm² per μm³ by 5 eV. The sphere's plasmon needs ε₁ near −3.5 and a small ε₂.", "From 0.83 eV to 1.37 eV, ε₁ is negative for one polarisation and positive for another, and that is the widest of several such stretches. But to count as hyperbolic it has to be larger in size than ε₂ in both, and no such range is 0.05 eV wide. Within that stretch it comes nearest at 1.00 eV, where ε is −22 + 23i across c and 15 + 21i along c."]}, "run_times": {"this_property": ["r²SCAN single point with independent-particle optics (10 atoms, 256 k-points, 128-point k-mesh for the optics, 142 bands, k·p interpolation between the k-points): 96 s on 4 vCPUs (AMD EPYC)."]}}